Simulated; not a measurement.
{"formula": "In2O3", "space_group": "Ia-3", "property": "an error bar on a formation energy", "method": {"name": "BEEF-vdW's ensemble, starting from the crystal as relaxed in r²SCAN", "program": "VASP 6.6.1", "settings": {"compare": "elements"}, "run_in": "BEEF-vdW", "as_run": ["Energies in BEEF-vdW, by VASP. Each spread is one standard deviation over its ensemble of functionals, with the structures and densities held.", "The crystal was relaxed again in BEEF-vdW, and its volume grew by 4.9%."], "by_quantity": ["formation energy: BEEF-vdW, with its ensemble's spread"], "in_general": "The crystal, its elements and competing phases are relaxed in BEEF-vdW, a trained functional with an ensemble of variants (Wellendorff et al., 2012). Of our 124 nonmagnetic compounds, 65% had a measured enthalpy within one spread. BEEF-vdW's formation enthalpies were 0.18 eV per atom too shallow for insulators, 0.12 for carbides, nitrides and borides, and about right for intermetallics. The spread misses errors that all variants share, as in NiO. VASP gives the energies, their parts, forces and stresses, and ASE makes the ensemble's members from the parts. Our own scripts step the structures to their minima, take differences between phases, and work out the members' spread and shares."}, "notes": ["Energies in BEEF-vdW, by VASP. Each spread is one standard deviation over its ensemble of functionals, with the structures and densities held.", "It wasn't set against any competing phase."], "structure": {"cell": {"a": 10.158}, "sites": [["In", "8a", 0, 0, 0], ["In", "24d", 0.2839, 0, 0.25], ["O", "48e", 0.0954, 0.1401, 0.6321]], "relaxed_in": "r²SCAN", "starting_structure": "a measured one from the Crystallography Open Database"}, "values": {"formation_energy_in_BEEF-vdW_in_eV_per_atom": -1.578, "spread_of_the_formation_energy_over_BEEF-vdW's_ensemble_in_eV_per_atom": 0.209}, "notes_on_the_results": {"notes": ["The crystal was relaxed again in BEEF-vdW, and its volume grew by 4.9%.", "Formation energy: −1.578 eV per atom, with a spread of 0.209, from tetragonal In (space group I4/mmm) and O₂ molecules."], "on_the_method": {"uncertainty_of_the_calculation": {"formation energy": "0.21 eV per atom"}}}, "run_times": {"this_calculation": ["VASP, BEEF-vdW single point, 2 runs (40 atoms): 2.7 min (3×3×3 k-mesh, light settings) and 3.1 min (32 k-points) on 32 vCPUs.", "The learned potential PET-OMat, finite-difference Hessian to precondition DFT's relaxation, 2 runs (40 atoms): 7 to 11 s each on 4 vCPUs (AMD EPYC).", "VASP, BEEF-vdW relaxation, 2 runs (40 atoms, 3×3×3 k-mesh, 4 steps): 8.7 to 10 min each on 32 vCPUs (AMD EPYC).", "VASP, BEEF-vdW single point with its error ensemble (40 atoms, 32 k-points): 5.3 min on 32 vCPUs (AMD EPYC).", "VASP, BEEF-vdW single point with its error ensemble, 2 runs: 24 s (1 atom, 16×16×16 k-mesh) and 4.4 min (2 atoms, 1 k-point, spin-polarised) on 16 vCPUs (AMD EPYC).", "Together these used 17 vCPU-hours."]}}